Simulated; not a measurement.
{"material": "amorphous SiO₂/largely crystalline HfO₂ with an oxide layer of 75% Na and 25% Dy", "family": "dipole layers between amorphous silica and largely crystalline hafnia", "design": {"dopant": "Na", "codopant": "Dy", "share": 25}, "added_cations_1e14_per_cm2": {"Dy": 1.81, "Na": 5.44}, "method": "Learned potentials made this structure. NEP89 quenched the two films, and PET-MAD relaxed them, and then, with every mass set to 25 u, melted the middle of the stack at 5000 K, held it at 3200 K for 4.5 ps, cooled it to 1400 K in 9 ps and then to 100 K, and relaxed it. r²SCAN in our DFT code at 500 eV (PAW, Γ point, dipole correction) then relaxed it for up to 12 steps, towards 0.12 eV/Å. Atoms tagged 0 stayed where the potentials put them, and those tagged 2 moved as one body. The undoped stacks' and crystalline oxides' values were calculated beforehand in our DFT code, with the same PAW files. A threshold shift is the vacuum step of a blank, which is the same stack with a layer of HfO₂, less this stack's. The learned potential is poor for open 4f shells, so it melted Y in place of Dy, and only the DFT relaxation tells the two apart. There Dy is trivalent, with its 4f electrons held in the core, so their levels are left out of the gap.", "check_against_measurements": {"summary": "This method missed its check against measured shifts twice. At first, against the stack with no layer, only three of La, Al, Y, Mg and Sc had the right sign, where four were asked. The blank was brought in after that, and Ti, Ta, Sr and three lanthanides were tried, the last with Y standing in for them in the melt. Differences between layers were then 0.32 V off (root mean square), where 0.25 was allowed and predicting no change gives 0.44. Against the blank, ten of the 11 shifts were too negative, and two of the three measured as positive weren't reproduced. The most negative shift was about twice the largest reported for it, and for the four new elements with negative measured shifts, differences were no better than predicting none. So the check supports a large change's direction, and not its size. Most measured doses are unknown, and two values are inferred from abstracts. The other elements, and the gap, thickness and energy, are unchecked.", "properties": {"threshold shift": {"bar": "missed, with differences between layers 0.32 V off, where 0.25 was allowed and predicting no change gives 0.44, and two of three measured positive shifts not reproduced", "least_change_taken_as_resolved": "0.75 V"}}}, "limits": "There is no silicon channel, gate metal or fixed charge, and the layer was put at the interface by hand. The potentials have no explicit long-range electrostatics. PET-MAD's energies favour large dipoles more than r²SCAN's do, so it probably exaggerates differences between layers. The slab's free faces can set its gap. The melt's height is fixed by an assumed volume for each oxide, which the added thickness mostly repeats.", "caution": "Some of these results are doubtful; see the notes after them.", "zero_of_the_shifts": "The blank only adds HfO₂ to HfO₂, which should shift nothing, yet its vacuum step lies 0.26 ± 0.05 V from that of the stack with no layer, for an unknown cause. So the zero of these shifts is unsure by about that much, and those from the blank were mostly more negative than the measured ones.", "cells": 127, "threshold_shift_V": {"mean": -1.34, "standard_error": 0.082}, "added_thickness_angstrom": {"mean": 1.8, "standard_error": 0.023}, "slab_gap_r2SCAN_plus_HSE06_opening_eV": {"mean": 4.61, "standard_error": 0.049}, "energy_per_cation_from_crystalline_oxide_eV": {"mean": -0.958, "standard_error": 0.032}, "single_cells_shifts_V": [-1.28, -0.87, -1.08, -2.46, -1.62, -1.02, -2.06, -1.47, -1.06, -1.0, -2.59, -0.72, -3.66, -2.22, -1.17, -0.55, -0.86, -2.93, 0.6, -1.72, -1.41, -0.34, -2.12, -0.83, -2.96, -0.6, -2.54, -2.48, -1.88, -3.09, -0.72, -0.59, -2.12, -2.82, -0.52, -2.67, -2.11, -0.98, -2.13, -0.49, -1.28, -0.42, -0.62, -1.47, -1.26, -0.86, -1.07, 1.25, -0.67, -0.58, -0.83, -2.36, -1.25, -1.09, -0.95, -1.55, -0.73, -2.05, -0.28, -2.44, -1.18, -1.69, -3.02, -0.15, -1.14, -3.18, -1.3, -1.8, -1.83, 0.05, -0.45, -0.86, -1.15, -1.16, -1.63, -2.93, -1.32, -1.52, -2.22, -1.05, -1.64, -2.42, -0.58, -0.66, -0.15, -2.7, -2.37, -1.02, -1.23, -0.75, -0.34, -0.6, 0.73, -1.83, -0.6, -2.24, 0.07, 0.17, -1.17, -1.89, -0.31, -0.82, -0.86, 0.08, -1.16, -1.13, -1.82, -2.85, -1.34, -2.05, -1.38, -2.48, -0.78, -1.85, -0.1, -2.79, -0.92, -1.09, -2.85, -2.17, -0.27, -0.98, -2.84, -0.72, 0.09, -0.4, -2.0], "report": "Means over 127 cells, each ± its standard error. Learned potentials melted, quenched and relaxed them, and r²SCAN relaxed their middles further.\nLeft out: 1 because an atom of the melt reached an outer face.\nThreshold shift from the blank: −1.34 ± 0.08 V. Single cells scatter by 0.93 V, with quartiles of −2.05, −1.17 and −0.72 V.\nThat is a dipole of −0.49 ± 0.03 D for each added cation, counted positive where the hafnia's side is positive.\nFrom the stack with no layer, the shift would be −1.09 ± 0.08 V. The check against measurements didn't settle which zero is better.\nFormal ionic charges on the same atoms, with no electronic screening, would give −1.38 ± 0.29 V from the blank.\nIn 4 of the cells, HSE06 at fixed atoms moves the shift by −0.02 ± 0.02 V. That isn't included.\nMeasured with Dy alone, in other stacks: about −0.25 V from a 1 nm cap, of which an unknown share reached the interface (Van Elshocht et al., Journal of Vacuum Science and Technology B 27, 209, 2009).\nNo measured shift was compared for Na.\nDy: effective coordination number 5.0, with Dy–O bonds of 2.24 Å. Of its oxygens, 47% also bind Si and 61% Hf. Its depths have a standard deviation of 1.6 Å.\nNa: effective coordination number 4.0, with Na–O bonds of 2.37 Å. Of its oxygens, 64% also bind Si and 49% Hf. Its depths have a standard deviation of 2.4 Å.\nAgainst the stack with no layer, Si–O–Si bridges change by −1.0 ± 0.2 a cell, and oxygens on just one Si by +2.1 ± 0.3. Against the blank, whose HfO₂ itself opens about two bridges, they change by +1.1 ± 0.2 and −1.9 ± 0.3.\nThickness added to the stack with no layer: +1.80 ± 0.02 Å. The melt was held 1.88 Å taller, by an assumed 25.9 Å³ for each added cation with its oxygen, so this thickness mostly repeats an input.\nGap of the whole slab: 4.61 ± 0.05 eV, against 5.09 in the blank. It is r²SCAN's mean of 3.63 eV, plus the 0.98 eV that HSE06 adds in 4 of the cells.\nIn r²SCAN the highest filled state lies 94% on O, with 32% in the two unmelted outer layers. In r²SCAN the lowest empty state lies 56% on O, 22% on Hf, 16% on Si, 5% on Na, with 62% in the two unmelted outer layers. A state's shares are as our DFT code divides it among the atoms, and another division would give other shares.\nEnergy to take in a cation from Dy₂O₃ (space group 206, relaxed in r²SCAN in VASP) and Na₂O (space group 225, relaxed in r²SCAN in VASP): −0.96 ± 0.03 eV. It includes what the fast quench leaves in the glass.\nThe learned potential is poor for open 4f shells, so it melted Y in place of Dy, and only the DFT relaxation tells the two apart. There Dy is trivalent, with its 4f electrons held in the core, so their levels are left out of the gap.\nr²SCAN's root mean square force on the melted atoms was 0.29 eV/Å before it relaxed them. The largest force left in a cell has a median of 0.10 eV/Å, and is at most 1.17.", "notes_on_the_results": {"known_limit": "Where our DFT code holds a lanthanide's 4f shell in the core, it uses pslibrary's PAW files with an added f projector. That projector was set by agreement with VASP, so a repeat in VASP isn't wholly independent. "}, "run_times": ["melt and quench of 2 cells with the learned potential PET-MAD, 64 runs (158 atoms): 2,603 to 5,170 s each on 4 vCPUs (AMD EPYC, Intel Xeon).", "r²SCAN relaxation in our DFT code, 127 runs (158 atoms): 119 to 779 s each on 16 vCPUs (AMD EPYC, Intel Xeon).", "HSE06 single point in our DFT code, 4 runs (158 atoms): 431 to 1,361 s each on 16 vCPUs (AMD EPYC, Intel Xeon)."]}